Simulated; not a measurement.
{"fragment": "Rh(acac)3", "formula": "RhC15H21O6", "covered_by": "C2H5*, 5 in the cell, or 3.2 a nm²", "abbreviations": {"acac": "acetylacetonate, C5H7O2"}, "face": "Rh(111)", "about": "Part of a network of reactions for the thermal atomic layer deposition of Rh on itself. The slab was cut from the crystal at rev-vdW-DF2's lattice (a = 3.811 Å), and is 6.6 Å thick, with its lowest 50% of atoms held. In rev-vdW-DF2's tests of this slab with Cl, CO and an adatom, a finer k-mesh than the energies' moved an energy of adsorption by up to 0.01 eV (0.6%), a wider cell (where the site was the same) by 0.04 eV (2.1%), and more held layers by 0.06 eV (3.0%), where the percentages are of those energies' mean size. The clean slab has no moment in rev-vdW-DF2, but r²SCAN+rVV10 has a magnetic state that is 3 meV an atom lower, which isn't used.", "method": "Plane-wave PAW DFT in our DFT code. rev-vdW-DF2 made the structures and vibrations, from starts that learned potentials proposed, and r²SCAN+rVV10, optB88-vdW and RPBE are single points on those structures. optB88-vdW is close kin to rev-vdW-DF2, so their agreement shows little. RPBE has no dispersion, so it binds large fragments too weakly, to the slab and to each other. A star marks what is adsorbed. Energies are electronic, with no zero-point energy unless they say so. PET-MAD ran with D3 dispersion. The slab is Rh100, with its lowest 50 atoms held, in a cell of 1.57 nm² by 27.5 Å, with a dipole correction. Its k-mesh is 2×2 shifted for structures and 3×3 for energies, which are extrapolated from a Gaussian smearing of 0.2 eV. Each energy had a search for lower electronic states. rev-vdW-DF2's also tested for a magnet, and the other methods have spin only where it found one. In a bond or a structure the slab's atoms are marked (s) and the layer's (l), and z is from the slab's highest atom under the layer alone. Atoms count as bonded within 1.22 times the sum of their covalent radii plus 0.1 Å, and hollows of different stacking aren't told apart. Wavenumbers are with the slab held still, so by the reduced mass the stretch of a bond to one of its atoms is too low, by up to about half where that atom is much the lighter. The layer is held still too, so the stretch of a heavy atom's bond to one of its light atoms can be several times too low. The layer's copies are spectators, and whatever the equation names is added to them. Every structure has that same count, which stay whole on the slab but are arranged anew, and its energy is taken against the layer alone, as its own search arranged it, which needn't be the lowest way. What is added can squeeze the spectators into the rest of a small cell, which can cost more than on a wide face at this coverage. Only a metal atom that is added, bare or in a complex, may bond to spectators, and not if one of its ligands is their like. Any other bond to one counts as another species, and so as another step. Whether such a layer would form, or last at a process's temperature, isn't tested here.", "the_layer_alone_in_rev-vdW-DF2": {"copies_by_their_bonds": {"C to 1 Rh": 5}}, "known_errors": ["Against 9 binding energies of H, O and small molecules on Ru, Rh and Ir, derived from measurements, the mean absolute error was 0.33 eV (29% of the mean size) in rev-vdW-DF2, 0.49 (43%) in r²SCAN+rVV10, 0.33 (29%) in optB88-vdW and 0.29 (25%) in RPBE. In rev-vdW-DF2, all of them were too strong. RPBE's error is mostly that of NH₃ and two alkanes, which it binds too weakly or not at all. In rev-vdW-DF2, 7 differences between them of over 0.2 eV (0.61 on average) were 25% off, and 100% had the right sign. So rev-vdW-DF2 missed our pass mark (0.2 eV and 25%, with differences under 50% off and 85% right in sign). Trends between faces are barely tested. No measured case had a halogen, a precursor or a large ligand, or was on Mo or a compound.", "In all 26 whole reactions that were checked against tabulated enthalpies (of metal halides, carbonyls and RuO₄), all four methods put the way from the gaseous precursor to the film too far uphill, by a mean 1.6 to 1.9 eV a molecule (47% to 57% of the mean size). Their spread doesn't show this error, and how it's shared among the steps is unknown.", "That check is of clean faces. Among spectators only two values were checked, water's binding among O on Ru and CO's barrier to burning among O on Rh (with 0.44 of a layer, against the measured 0.5), and the mean absolute error was 0.18 eV (20% of the mean size) in rev-vdW-DF2, 0.33 (37%) in r²SCAN+rVV10, 0.18 (21%) in optB88-vdW and 0.27 (30%) in RPBE. These are too few for a pass.", "A lower arrangement may exist. A fragment that is no step's reactant has seldom had such a start.", "Of 161 random states and tops on covered faces, a search twice as long from another seed found one lower by over 0.1 eV for 29 (18%), by 1.12 eV at most, and only a higher one for 25. It found one for 1 of the 2 that had none.", "In 14 random cases with no spin in the narrower cells, VASP's r²SCAN+rVV10 gave the saddles' heights over their two ends within 0.008 eV of this program's on average (1.0% of their mean size), and 0.04 eV at worst."], "search": "The learned potential PET-MAD relaxed 56 starts, and then 32 changes to the lowest. The starts brought the free molecule down onto the layer or into a hole in it, or took its poses from the clean face, so a lower form may lie behind a barrier. Another learned potential relaxed the lowest again. DFT relaxed 2 of the proposed structures.", "reaction": "Rh(acac)3(g) → Rh(acac)3*", "its_energy_eV": {"covered": {"rev-vdW-DF2": -1.65, "r²SCAN+rVV10": -2.49, "optB88-vdW": -1.87, "RPBE": 3.58, "range": "6.07 eV, 253% of their mean size (0.84 eV without RPBE)", "signs": "differ, but only by RPBE's"}, "clean": {"rev-vdW-DF2": -2.44, "r²SCAN+rVV10": -3.27, "optB88-vdW": -2.52, "RPBE": 1.55}}, "rise_from_the_clean_face_eV": {"rev-vdW-DF2": 0.79, "r²SCAN+rVV10": 0.78, "optB88-vdW": 0.65, "RPBE": 2.03, "range": "1.38 eV, 130% of their mean size (0.14 eV without RPBE)", "signs": "agree"}, "in_rev-vdW-DF2": {"bonded": "C to 1 Rh (×5); O to 1 Rh (×3)", "bonded_on_the_clean_face": "C to 1 Rh (×5); O to 1 Rh (×3)", "bonds_to_the_slab_Å": {"C8–Rh(s)": [2.2], "C10–Rh(s)": [2.17], "O15–Rh(s)": [2.03], "C34–Rh(s)": [2.15], "O35–Rh(s)": [2.07], "C36–Rh(s)": [2.17], "C38–Rh(s)": [2.19], "O43–Rh(s)": [2.19]}, "own_bonds_Å": {"C2–C6": 1.5, "Rh1–O7": 2.02, "C6–O7": 1.27, "C6–C8": 1.45, "C8–C10": 1.5, "C10–C11": 1.52, "Rh1–O15": 2.05, "C10–O15": 1.41, "C16–C20": 1.51, "Rh1–O21": 2.02, "C20–O21": 1.28, "C20–C22": 1.4, "C22–C24": 1.41, "C24–C25": 1.51, "Rh1–O29": 2.02, "C24–O29": 1.28, "C30–C34": 1.51, "Rh1–O35": 2.04, "C34–O35": 1.41, "C34–C36": 1.47, "C36–C38": 1.44, "C38–C39": 1.5, "Rh1–O43": 2.07, "C38–O43": 1.38}, "bader_charge_e": -0.82, "bader_charges_e": {"Rh1": 1.36, "C2": 0.01, "C6": 0.78, "O7": -1.05, "C8": -0.12, "C10": 0.4, "C11": 0.03, "O15": -0.95, "C16": 0.02, "C20": 0.73, "O21": -1.06, "C22": -0.06, "C24": 0.76, "C25": 0.02, "O29": -1.05, "C30": 0.03, "C34": 0.41, "O35": -0.95, "C36": -0.07, "C38": 0.48, "C39": 0.03, "O43": -0.98}, "work_function_eV": {"the_layer_alone": 4.56, "with_it": 3.73}, "wavenumbers_cm-1": "34 55 58 75 83 97 100 110 122 132 139 163 166 183 192 195 203 207 226 233 234 244 249 250 256 265 270 274 284 297 315 324 338 383 389 401 427 436 440 446 476 482 513 540 553 555 601 610 621 625 648 666 679 688 764 799 802 812 827 861 902 927 934 937 938 983 984 998 1000 1001 1001 1006 1010 1014 1016 1041 1047 1141 1142 1177 1185 1189 1228 1257 1308 1336 1337 1337 1342 1343 1346 1383 1397 1399 1403 1413 1414 1416 1417 1419 1419 1421 1423 1429 1455 1472 1508 1545 2836 2900 2914 2934 2945 2945 2949 2949 3005 3009 3009 3011 3011 3033 3049 3051 3051 3051 3059 3086 3106", "to_the_nearest_spectators_Å": ["H13–H(l) 1.90", "H31–H(l) 2.01", "H3–H(l) 2.13"], "structure_Å": "Rh1 0.00 0.00 3.03; C2 -3.82 1.70 3.66; H3 -4.50 2.00 2.85; H4 -3.82 2.50 4.42; H5 -4.17 0.77 4.14; C6 -2.42 1.54 3.15; O7 -1.65 0.81 3.86; C8 -2.00 2.33 2.01; H9 -2.69 3.20 1.96; C10 -0.56 2.75 1.93; C11 -0.01 3.63 3.04; H12 1.06 3.78 2.89; H13 -0.51 4.61 3.09; H14 -0.15 3.12 4.01; O15 0.30 1.63 1.82; C16 0.19 -2.83 6.25; H17 0.71 -2.84 7.22; H18 0.50 -3.70 5.66; H19 -0.90 -2.93 6.42; C20 0.46 -1.57 5.47; O21 -0.18 -1.51 4.36; C22 1.35 -0.61 5.97; H23 1.80 -0.82 6.94; C24 1.68 0.61 5.36; C25 2.57 1.59 6.09; H26 1.93 2.31 6.64; H27 3.22 1.09 6.81; H28 3.16 2.16 5.36; O29 1.27 1.02 4.22; C30 -2.53 -2.65 2.97; H31 -2.49 -3.70 3.28; H32 -2.36 -2.02 3.85; H33 -3.52 -2.42 2.56; C34 -1.45 -2.34 1.95; O35 -1.30 -0.95 1.79; C36 -0.16 -3.05 2.05; H37 -0.23 -4.04 2.51; C38 1.16 -2.46 2.07; C39 2.24 -3.16 2.85; H40 2.04 -4.22 2.99; H41 3.22 -3.03 2.35; H42 2.32 -2.67 3.84; O43 1.42 -1.11 2.02; Rh(s) -2.15 1.54 -0.04; Rh(s) -0.65 3.78 0.03; Rh(s) 0.66 1.50 -0.18; Rh(s) -2.04 -3.10 0.02; Rh(s) -0.76 -0.77 -0.20; Rh(s) 0.69 -3.17 0.06; Rh(s) 1.98 -0.82 -0.07; H(l) -2.20 5.03 2.35; H(l) -2.35 -5.50 2.39; H(l) -6.45 2.69 2.35"}, "run_times": ["a search for a fragment's layers with the learned potential PET-MAD (212 atoms): 8,177 s on 16 vCPUs (AMD EPYC).", "anneals by molecular dynamics, and relaxations with a learned potential, and not DFT (135 atoms): 73 s on one shared H100.", "relaxations with a learned potential, and not DFT, 2 runs (135 to 178 atoms): 1 s each on one shared H100.", "rev-vdW-DF2 relaxation of a slab in our DFT code, 6 runs (135 to 178 atoms): 148 to 2,418 s each on 16 vCPUs (AMD EPYC, Intel Xeon).", "rev-vdW-DF2 single point on a slab in our DFT code, with a search for lower electronic states, 3 runs (135 atoms): 92 to 940 s each on 16 vCPUs (AMD EPYC, Intel Xeon).", "a search for a fragment's poses with the learned potential PET-MAD (143 atoms): 920 s on 16 vCPUs (AMD EPYC).", "a search for a fragment's poses among spectators with the learned potential PET-MAD (178 atoms): 1,401 s on 16 vCPUs (Intel Xeon).", "r²SCAN+rVV10 single point on a slab in our DFT code, with a search for lower electronic states, 2 runs (135 to 178 atoms): 436 to 1,299 s each on 16 vCPUs (AMD EPYC, Intel Xeon).", "optB88-vdW single point on a slab in our DFT code, with a search for lower electronic states, 2 runs (135 to 178 atoms): 173 s each on 16 vCPUs (AMD EPYC).", "RPBE single point on a slab in our DFT code, with a search for lower electronic states, 2 runs (135 to 178 atoms): 98 to 197 s each on 16 vCPUs (AMD EPYC, Intel Xeon).", "a run of our DFT code that needed more memory (178 atoms): 1,271 s on 16 vCPUs (Intel Xeon).", "rev-vdW-DF2 single point on a slab in our DFT code, with a search for lower electronic states (178 atoms): 637 s on 32 vCPUs (AMD EPYC).", "rev-vdW-DF2 force constants of an adsorbate by finite differences in our DFT code, 8 runs (178 atoms): 1,430 to 4,644 s each on 16 vCPUs (AMD EPYC, Intel Xeon)."]}